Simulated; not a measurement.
{"material": "amorphous Al₅₇Si₂₅Mg₁₈ oxide", "nominal_atomic_percent": {"Al": 22.49, "Mg": 7.1, "O": 60.55, "Si": 9.86}, "how_its_cells_were_made": "The learned potential PET-MAD-S 1.6 cooled 6 melts of about 98 atoms (starting temperature 3500 to 4300 K) at 76 to 95 K/ps, with its pressure corrected to DFT's, to 45% of their starting temperature, and then to 300 K in a few ps. VASP, in r²SCAN+rVV10 without spin, then relaxed each glass's atoms and volume at 0 K. Springs kept the hot anions from pairing. So fast a quench leaves more disorder than a real glass has, and the composition may really crystallise or unmix.", "cell": "Number 6 of 6. One cell's values scatter about the glass's.", "atoms_in_the_cell": {"Al": 22, "Mg": 7, "O": 58, "Si": 9}, "structure": {"method": "A learned potential's quench, last relaxed in r²SCAN+rVV10 by our DFT code.", "cubic_cell_side_angstrom": 10.247, "positions_angstrom": {"Al": [[6.25, 9.0, 2.65], [8.09, 4.27, 9.07], [5.98, 4.35, 6.63], [8.51, 3.72, 6.22], [3.51, 7.64, 5.43], [5.79, 2.56, 2.52], [5.63, 1.75, 5.5], [6.88, 1.3, 8.03], [1.35, 3.07, 6.67], [4.82, 1.48, 0.16], [2.51, 2.66, 2.42], [8.14, 2.32, 0.48], [5.1, 9.53, 7.61], [6.32, 7.43, 5.49], [2.86, 9.38, 9.58], [4.59, 4.64, 4.23], [10.18, 7.52, 0.08], [0.48, 4.4, 0.69], [2.5, 6.74, 0.18], [8.09, 1.25, 3.45], [0.78, 1.09, 4.22], [2.39, 5.74, 3.31]], "Mg": [[4.96, 4.51, 0.78], [1.71, 9.78, 6.9], [9.64, 0.96, 6.6], [1.75, 1.87, 9.65], [7.86, 7.66, 8.35], [7.27, 5.62, 3.64], [1.57, 8.24, 2.92]], "O": [[2.87, 8.94, 4.36], [9.27, 8.65, 9.31], [6.23, 5.62, 5.36], [8.35, 6.25, 9.66], [1.55, 4.65, 5.95], [5.56, 0.56, 9.03], [4.87, 3.42, 5.44], [9.96, 8.07, 1.75], [4.8, 9.95, 2.83], [1.66, 3.1, 0.91], [4.14, 0.88, 5.15], [7.94, 9.81, 2.84], [3.16, 0.66, 0.08], [9.16, 0.84, 0.29], [6.99, 2.73, 6.42], [1.55, 8.27, 9.99], [3.35, 5.26, 9.86], [6.48, 1.73, 3.9], [3.91, 8.04, 10.19], [8.77, 4.22, 4.49], [2.36, 3.22, 8.17], [7.76, 7.92, 6.42], [2.22, 7.25, 6.54], [0.34, 9.8, 3.37], [6.5, 1.77, 1.12], [4.21, 2.4, 1.8], [1.2, 6.61, 4.25], [7.95, 6.33, 2.06], [9.23, 1.28, 4.73], [9.86, 2.97, 6.99], [4.55, 3.08, 9.62], [9.43, 3.63, 10.07], [7.69, 4.84, 7.42], [0.81, 5.97, 10.21], [2.42, 1.0, 3.23], [7.49, 2.59, 9.02], [2.53, 6.79, 1.95], [6.01, 8.21, 8.63], [0.71, 0.45, 8.6], [4.95, 8.21, 6.22], [1.37, 1.36, 5.94], [6.34, 8.8, 0.94], [3.79, 6.22, 4.41], [5.76, 4.34, 2.87], [5.81, 6.39, 0.37], [7.04, 4.33, 0.41], [10.16, 9.24, 6.26], [9.94, 6.58, 6.37], [3.34, 9.54, 7.89], [8.65, 2.61, 2.38], [6.35, 7.72, 3.79], [0.04, 4.81, 2.34], [6.1, 0.44, 6.65], [8.41, 0.37, 7.99], [3.06, 4.14, 3.28], [9.05, 7.87, 4.22], [4.68, 4.79, 7.68], [0.78, 2.74, 3.55]], "Si": [[7.37, 5.9, 0.7], [9.69, 3.63, 3.24], [9.3, 8.87, 2.97], [9.46, 0.03, 9.2], [9.28, 7.98, 5.82], [3.65, 0.09, 3.88], [1.19, 6.2, 5.85], [3.67, 4.1, 8.72], [5.51, 7.94, 10.15]]}}, "density": {"method": "The volume that VASP's r²SCAN+rVV10 gave after the learned potential's quench.", "known_error": "It was 4% from the measured density (root mean square) in 45 oxide glasses and dense films.", "g_per_cm3": 3.0}, "thermal_conductivity": {"method": "Calculated by the harmonic theory of Allen and Feldman, in r²SCAN+rVV10 without spin, by our plane-wave PAW DFT code. That relaxed the cell's atoms again at its volume, to 0.003 eV/Å, and found its force constants by perturbation theory, at 500 eV and Γ. They were interpolated to 4×4×4 wavevectors, with the long-ranged forces of the Born charges. A mode's diffusivity sums its couplings to the others by the heat flux, and we gave that sum's delta function a Gaussian's standard deviation of 1.5 meV, which is four spacings of the lower half of the modes. The modes have Bose–Einstein statistics, and the structure is frozen at every temperature. Anharmonicity, the long free paths of sound waves, any electrons' heat and a film's interfaces are left out.", "known_error": "It usually reads low, and it failed its check on films. For about 55 bulk oxide glasses at room temperature, it gave a median 0.8 of the measured value, and 0.65 to 1.1 for eight in ten. About a quarter of those were measured as diffusivities, which we multiplied by our own heat capacities. For 19 oxide and nitride films the median was 0.8 too, but that range was 0.5 to 1.6, and it predicted the changes between one laboratory's films no better than assuming none. In–Zn and In–Ga–Zn oxides read 0.45 to 0.75, and no oxide of Hf or Zr could be checked. Other temperatures are nearly unchecked, and the cold values can be much lower still, as Si₃N₄'s was at 100 K.", "at_300_k_w_per_m_k": 1.31, "along_x_y_and_z_at_300_k_w_per_m_k": [1.39, 1.34, 1.21], "by_temperature_w_per_m_k": {"100 K": 0.533, "150 K": 0.824, "200 K": 1.04, "250 K": 1.2, "300 K": 1.31, "400 K": 1.46, "500 K": 1.55, "600 K": 1.6}}, "dielectric_response": {"method": "Perturbation theory in r²SCAN+rVV10 by our DFT code, on a shifted 2×2×2 mesh, with the ions' part from the harmonic modes at Γ. One soft mode can dominate that part in a cell.", "known_error": "These weren't themselves checked against measurements. In 356 oxide cells both constants were a median 2% above those of a method in VASP, whose static constant erred by about 25% against measured oxides. That one was 1.6 to 1.8 times too high for five of nine films with much La or Zr, and only 0.4 to 0.6 of the four highest measured constants, those of Nb₂O₅, SrTa₂O₆, LaLuO₃ and a bismuth borate.", "electronic_dielectric_constant": 2.7, "static_dielectric_constant": 10.4, "mean_born_charges_e": {"Al": 2.76, "Mg": 2.07, "O": -1.77, "Si": 3.08}}, "run_times": ["r²SCAN+rVV10 relaxation, perturbation theory with a field and Allen–Feldman sums in our DFT code (96 atoms): 331 s on 16 vCPUs (AMD EPYC)."]}